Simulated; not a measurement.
{"step": "AlH2(iPr-amd)* → AlH2* + iPr-amd*", "abbreviations": {"iPr-amd": "N,N'-diisopropylacetamidinate, C8H17N2"}, "face": "η₂-CuAl(001)", "about": "Part of a network of reactions for the thermal atomic layer deposition of CuAl on itself. The slab was cut from the crystal at rev-vdW-DF2's lattice (a = 12.064, b = 4.085, c = 6.914 Å), and is 11.3 Å thick, with its lowest 70% of atoms held and Al and Cu outermost. That cell is monoclinic, with β = 124.9°. In rev-vdW-DF2 it had the lowest surface energy of 43 endings of 6 low-index faces that aren't polar, each in its smallest cell, at chemical potentials midway between those of the film's equilibria with its two neighbouring solids. In rev-vdW-DF2's tests of this slab with Cl, CO and an adatom, a finer k-mesh than the energies' moved an energy of adsorption by up to 0.02 eV (1.6%), a wider cell (where the site was the same) by 0.01 eV (1.1%), and more held layers by 0.05 eV (3.6%), where the percentages are of those energies' mean size. The film is taken to be this form of the crystal, though it may grow in another, or be amorphous.", "method": "Plane-wave PAW DFT in our DFT code. rev-vdW-DF2 made the structures and vibrations, from starts that learned potentials proposed, and r²SCAN+rVV10, optB88-vdW and RPBE are single points on those structures. optB88-vdW is close kin to rev-vdW-DF2, so their agreement shows little, and RPBE has no dispersion, so it binds large fragments too weakly. A star marks what is adsorbed. Each fragment is alone in its cell on a clean face, where a film that grows is crowded and rough. Energies are electronic, with no zero-point energy unless they say so. The slab is Al72Cu66, with its lowest 96 atoms held, in a cell of 1.48 nm² by 30 Å, with a dipole correction. Its k-mesh is 2×2 shifted for structures and 3×3 shifted for energies, which are extrapolated from a Gaussian smearing of 0.2 eV. Each energy had a search for lower electronic states. rev-vdW-DF2's also tested for a magnet, and the other methods have spin only where it found one. Wavenumbers are with the slab held still, so by the reduced mass the stretch of a bond to one of its atoms is too low, by up to about half where that atom is much the lighter. Reactants and products are each at their lowest found, and apart, from runs that aren't among those timed here. Free molecules and solids were relaxed in rev-vdW-DF2 too, in cells and meshes of their own, and each method has one cutoff for them and the slab. Atoms count as bonded within 1.22 times the sum of their covalent radii plus 0.1 Å, and hollows of different stacking aren't told apart.", "search": "The learned potential PET-MAD began 32 scans, and refined the lowest, which it also tried at 24 other places. Another learned potential climbed from 32 copies of the lowest tops. DFT tried 4 of the lowest paths, and a lower one may exist. Moves between sites and conformers are taken to be faster than the step. One calculator jumped between all these structures, which is the likely cause of any warning on its trajectory's energy.", "known_errors": ["Against 15 barriers of small molecules on Ru, Rh, Ir and NiAl, derived from measurements (three are those of functionals that match molecular beams, one of them RPBE), the mean absolute error was 0.41 eV (46% of the mean size) in rev-vdW-DF2, 0.50 (55%) in r²SCAN+rVV10, 0.35 (39%) in optB88-vdW and 0.16 (18%) in RPBE. On average rev-vdW-DF2 put the 7 from the gas 0.56 eV (77%) too low, the 5 splittings on the surface 0.29 eV (31%) too low and the 3 recombinations 0.28 eV (22%) too high. In rev-vdW-DF2, 29 differences between them of over 0.2 eV (0.87 on average) were 58% off, and 86% had the right sign. So rev-vdW-DF2 missed our pass mark (0.2 eV and 25%, with differences under 50% off and 85% right in sign). RPBE met it. Trends between faces are barely tested. No measured case had a halogen, a precursor or a large ligand, or was on Mo or a silicide.", "In all 26 whole reactions that were checked against tabulated enthalpies (of metal halides, carbonyls and RuO₄), all four methods put the way from the gaseous precursor to the film too far uphill, by a mean 1.6 to 1.9 eV a molecule (47% to 57% of the mean size). Their spread doesn't show this error, and how it's shared among the steps is unknown.", "A random 162 steps were searched again on PET-MAD alone, about three times as hard and from another seed. In rev-vdW-DF2 its top was over 0.1 eV lower (about 14% of a typical barrier) in 24, and that much higher in 11. Only 10 of the lower ones were converged saddles that lead to the products, and those were at most 0.5 eV lower.", "As a test of the program alone, VASP made r²SCAN+rVV10 single points on the same structures for 1099 steps of smaller fragments without spin. Its barriers differed from our DFT code's by a mean 0.004 eV (0.6% of their mean size), and by at most 0.03."], "outcome": "The top is a saddle that was converged on DFT's forces, with a negative curvature along its mode. DFT relaxations from its two sides gave the structures before and after it. Those could stop at 0.05 eV/Å, so either may be a shelf and no true minimum.", "top_above_the_reactants_eV": {"rev-vdW-DF2": 0.82, "r²SCAN+rVV10": 0.98, "optB88-vdW": 0.75, "RPBE": 0.97, "range": "0.23 eV, 26% of their mean size (0.23 eV without RPBE)"}, "top_above_the_free_molecule_eV": {"rev-vdW-DF2": -1.34, "r²SCAN+rVV10": -1.52, "optB88-vdW": -1.47, "RPBE": 0.48, "range": "2.00 eV, 166% of their mean size (0.18 eV without RPBE)", "signs": "differ, but only by RPBE's"}, "reaction_energy_eV": {"rev-vdW-DF2": -0.04, "r²SCAN+rVV10": 0.12, "optB88-vdW": -0.1, "RPBE": -0.07, "range": "0.22 eV, of values near zero (0.22 eV without RPBE)", "signs": "differ"}, "rates": {"about": "By transition-state theory, at kT/h over the highest in free energy of the top and the two sides, with no tunnelling, diffusion or count of equivalent paths. Where two fragments meet, a constant is per site, and is to be multiplied by both coverages. The adsorbate's atoms vibrate harmonically on a rigid slab, with imaginary modes and those under 50 cm⁻¹ raised to that, which understates the entropy of what is loosely bound.", "°C": [200, 300, 400], "forward": {"rev-vdW-DF2_zero_point_change_to_the_top_eV": -0.04, "rev-vdW-DF2_prefactor_over_the_top_at_300_°C_per_s": "4.3e+12", "log10_rate_constant_per_s": {"rev-vdW-DF2": [4.3, 5.8, 6.8], "r²SCAN+rVV10": [2.5, 4.3, 5.6], "optB88-vdW": [4.9, 6.3, 7.3], "RPBE": [2.7, 4.5, 5.7], "range": [2.4, 2.0, 1.7], "range_without_RPBE": [2.4, 2.0, 1.7]}}, "backward": {"rev-vdW-DF2_zero_point_change_to_the_top_eV": -0.01, "rev-vdW-DF2_prefactor_over_the_top_at_300_°C_per_s": "3.4e+12", "log10_rate_constant_per_s": {"rev-vdW-DF2": [3.5, 5.1, 6.3], "r²SCAN+rVV10": [3.4, 5.1, 6.2], "optB88-vdW": [3.6, 5.2, 6.3], "RPBE": [1.6, 3.5, 4.9], "range": [2.0, 1.7, 1.4], "range_without_RPBE": [0.2, 0.1, 0.1]}}, "from_the_gas": {"about": "Of an ideal gas that is trapped at every collision, and then either leaves or takes this step, on 15 sites a nm².", "collisions_per_site_and_s_at_10_Pa": [6200.0, 5600.0, 5200.0], "log10_chance_per_collision": {"rev-vdW-DF2": [0.0, 0.0, 0.0], "r²SCAN+rVV10": [0.0, 0.0, 0.0], "optB88-vdW": [0.0, 0.0, 0.0], "RPBE": [-12.6, -11.6, -10.8], "range": [12.6, 11.6, 10.8], "range_without_RPBE": [0.0, 0.0, 0.0]}}}, "in_rev-vdW-DF2": {"apart": {"AlH2(iPr-amd)*": "Al to 3 Al and 2 Cu; N to 1 Al; H to 1 Al (×2)", "AlH2*": "Al to 3 Al and 2 Cu; H to 1 Al (×2)", "iPr-amd*": "N to 1 Al (×2)"}, "along_the_path": {"before": {"eV_against_the_top_on_the_structures_mesh": -0.26, "parting_Al1–N18_Å": 2.06, "bonded": "Al to 2 Al and 1 Cu; N to 1 Al (×2); H to 1 Al"}, "top": {"eV_against_the_top_on_the_structures_mesh": 0.0, "parting_Al1–N18_Å": 3.07, "bonded": "Al to 1 Al and 1 Cu; N to 1 Al (×2); H to 1 Al"}, "after": {"eV_against_the_top_on_the_structures_mesh": -0.05, "parting_Al1–N18_Å": 4.01, "bonded": "Al to 2 Al and 1 Cu; N to 1 Al (×2); H to 1 Al"}}, "at_the_top": {"bonds_to_the_slab_Å": {"Al1–Cu(s)": [2.32], "Al1–Al(s)": [2.67], "N7–Al(s)": [1.98], "N18–Al(s)": [2.03], "H29–Al(s)": [1.74]}, "own_bonds_Å": {"C2–C6": 1.52, "C6–N7": 1.34, "N7–C8": 1.5, "C8–C10": 1.53, "C8–C14": 1.53, "C6–N18": 1.36, "N18–C19": 1.51, "C19–C21": 1.52, "C19–C25": 1.53, "Al1–H29": 1.75, "Al1–H30": 1.6}, "bader_charge_e": -0.84, "bader_charges_e": {"Al1": 1.74, "C2": 0.01, "C6": 0.95, "N7": -1.36, "C8": 0.29, "C10": 0.01, "C14": 0.02, "N18": -1.3, "C19": 0.31, "C21": 0.0, "C25": 0.01}, "work_function_eV": {"clean": 4.1, "with_it": 3.27}, "d_band_centre_of_the_bonded_atoms_when_clean_eV": -3.42, "largest_move_of_a_slab_atom_Å": 0.59, "wavenumbers_cm-1": "6i 55 58 62 68 84 116 134 146 157 164 172 192 209 221 238 248 278 300 318 348 384 418 433 439 445 470 497 511 562 581 678 768 809 864 894 901 907 929 930 995 1003 1005 1091 1107 1117 1124 1149 1161 1275 1292 1292 1316 1330 1342 1346 1351 1362 1365 1369 1372 1415 1417 1419 1421 1431 1434 1442 1444 1453 1471 1481 1787 2728 2896 2926 2933 2949 2963 2974 2983 2987 3004 3008 3011 3015 3026 3028 3049 3159", "structure_Å": "Al1 0.00 0.00 2.08; C2 -3.12 1.27 4.29; H3 -4.10 0.86 4.56; H4 -3.12 2.33 4.53; H5 -2.36 0.79 4.92; C6 -2.80 1.04 2.82; N7 -2.22 2.04 2.13; C8 -1.92 3.37 2.76; H9 -1.43 3.91 1.91; C10 -3.14 4.23 3.07; H11 -3.88 4.17 2.26; H12 -2.81 5.29 3.14; H13 -3.65 3.99 4.01; C14 -0.84 3.36 3.84; H15 -0.52 4.40 4.02; H16 -1.15 2.93 4.80; H17 0.05 2.80 3.49; N18 -3.06 -0.18 2.28; C19 -3.52 -1.21 3.28; H20 -3.07 -0.95 4.24; C21 -3.00 -2.62 2.99; H22 -1.90 -2.64 2.88; H23 -3.45 -3.05 2.09; H24 -3.27 -3.27 3.84; C25 -5.04 -1.24 3.45; H26 -5.48 -0.24 3.47; H27 -5.51 -1.79 2.61; H28 -5.31 -1.77 4.38; H29 -0.46 -1.66 1.75; H30 -0.07 0.05 3.68; Cu(s) 0.61 0.79 -0.01; Al(s) -0.11 -1.72 0.04; Al(s) -1.57 2.11 0.26; Al(s) -3.52 -0.56 0.34"}}, "notes": ["Whatever has over nine atoms other than H is in a wider cell than the rest. Each energy is taken against its own cell's clean slab.", "No barrier was sought between the gas and its adsorbed state."], "run_times": ["a search for a fragment's poses with the learned potential PET-MAD (168 atoms): 2,745 s on 16 vCPUs (Intel Xeon).", "a search for a step's saddles with the learned potential PET-MAD (168 atoms): 4,415 s on 16 vCPUs (AMD EPYC).", "rev-vdW-DF2 search for a saddle and its ends in our DFT code, with the learned potential PET-MAD choosing the steps, 2 runs (168 atoms): 1,396 to 1,792 s each on 16 vCPUs (AMD EPYC, Intel Xeon).", "rev-vdW-DF2 relaxation of a slab in our DFT code (138 atoms): 83 s on 16 vCPUs (AMD EPYC).", "rev-vdW-DF2 single point on a slab in our DFT code, with a search for lower electronic states, 2 runs (138 atoms): 58 to 892 s each on 16 vCPUs (AMD EPYC, Intel Xeon).", "r²SCAN+rVV10 single point on a slab in our DFT code, with a search for lower electronic states, 2 runs (138 to 168 atoms): 311 to 458 s each on 16 vCPUs (AMD EPYC).", "optB88-vdW single point on a slab in our DFT code, with a search for lower electronic states, 2 runs (138 to 168 atoms): 116 to 238 s each on 16 vCPUs (AMD EPYC, Intel Xeon).", "RPBE single point on a slab in our DFT code, with a search for lower electronic states, 2 runs (138 to 168 atoms): 166 to 174 s each on 16 vCPUs (Intel Xeon).", "searches for saddles and their ends with a learned potential, and not DFT (168 atoms): 29 s on one shared H100.", "a run of our DFT code that needed more memory (168 atoms): 843 s on 16 vCPUs (AMD EPYC).", "rev-vdW-DF2 single point on a slab in our DFT code, with a search for lower electronic states (168 atoms): 369 s on 32 vCPUs (AMD EPYC).", "rev-vdW-DF2 force constants of an adsorbate by finite differences in our DFT code, 5 runs (168 atoms): 1,326 to 3,092 s each on 16 vCPUs (AMD EPYC, Intel Xeon)."]}